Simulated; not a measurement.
{"formula": "Mg2PdBi2", "space_group": "Ibam", "property": "optical response and colour of a metal", "method": {"name": "r²SCAN", "program": "dft", "known_error": "In our tests on 21 metals, its reflectance near 633 nm missed the measured one by 4 percentage points in the median, but by 19 to 28 in copper, TiN and AuAl₂, and in an earlier test by 38 in VN."}, "notes": ["The spectrum is that of independent particles, without local fields or spin–orbit coupling. The free electrons' damping isn't calculated, but taken as 0.1 eV. The transitions between bands are smeared by 0.1 eV, and their lifetimes, which would smooth peaks and dips, are left out.", "A reflectance is a flat surface's at normal incidence, and the colour is that of its mirror reflection in daylight. They and ε are means over polarisations. The film is free-standing and has that mean ε, and the sunlight is AM1.5G. The sphere is far smaller than the wavelength, and a value for a range is a mean over photon energy. The dip is the lowest clear local minimum from 390 to 750 nm, and its place is only rough.", "The lowest plasmon is taken as the first energy at which ε₁ rises through zero with an ε₂ under 2, or under 5 if that zero is sharp. The strongest peak of energy loss can lie far higher."], "structure": {"cell": {"a": 6.338, "b": 12.62, "c": 6.042}, "sites": [["Mg", "8j", 0.1927, 0.4031, 0], ["Pd", "4a", 0, 0, 0.25], ["Bi", "8j", 0.2297, 0.1522, 0]], "relaxed_in": "r²SCAN", "starting_structure": "a calculated one from the Alexandria database"}, "values": {"unscreened_plasma_energy_of_free_electrons_eV": 4.19, "least_unscreened_plasma_energy_over_polarisations_eV": 3.95, "polarisation_of_plasmon_and_onset": "along b", "lowest_plasmon_eV": 1.95, "interband_onset_eV": null, "width_of_clear_window_above_plasmon_eV": 0.0, "reflectance_percent": {"450 nm": 46, "550 nm": 30, "633 nm": 43, "650 nm": 49}, "permittivity_at_633_nm": {"ε1": -1.9, "ε2": 6.5}, "dip_in_reflectance": {"wavelength_nm": 570, "reflectance_percent": 29}, "interband_ε2": {"0.5 eV": 54, "0.75 eV": 36, "1 eV": 28, "1.25 eV": 22, "1.5 eV": 16, "2 eV": 5.9, "3 eV": 16, "5 eV": 7.1}, "plasmonic_quality_−ε1/ε2_at_633_nm": 0.29, "colour_CIELAB": {"L*": 65, "a*": 11, "b*": -14, "C*": 18}, "sunlight_absorbed_by_an_opaque_piece_percent": 44, "daylight_through_a_10_nm_film_percent": 49, "width_of_hyperbolic_range_eV": 0.0, "absorption_of_a_small_sphere_in_water_um2_per_um3": {"400 to 700 nm": 17, "700 to 1350 nm": 7.2}, "mean_interband_ε2_from_800_to_2500_nm": 29}, "ground_state": {"method": "r²SCAN", "program": "dft", "energy_above_hull_meV_per_atom": 67, "magnetic_order": "none"}, "notes_on_the_results": {"notes": ["The free electrons' plasma energy is 4.19 eV (4.0 along a, 4.5 along b and 4.1 along c). The plasmon is given for light polarised along b, where the crystal conducts best. With the transitions between bands, the lowest plasmon lies at 1.95 eV, where that polarisation's ε₁ rises through zero and ε₂, with the free electrons' part, is 3.9. With such a loss a zero counts only if its width is under a fifth of its energy, and this one's width is 0.27 eV, which depends on the assumed damping. By axis, the lowest plasmons are: 2.14 eV along a, 1.95 eV along b and none under 8 eV (a zero at 1.96 eV is too damped) along c.", "Up to 8 eV, the mean ε₂ of the transitions between bands has a local peak of 17 at 2.9 eV. For light polarised along b, the ε₂ of the transitions between bands is already over 1 at 0.3 eV, the lowest energy that is looked at, so no onset is given. It is over 1 at the plasmon, so no clear window, in which it would stay under 1, opens there.", "At 633 nm, by axis, ε is −5.8 + 5.7i along a, 0.18 + 3.9i along b and −0.04 + 9.8i along c. Depending on the polarisation, it reflects 62% along a, 26% along b and 42% along c, a contrast of 35 points by the unrounded values.", "Between 0.5 and 5 eV, a small sphere of it in water absorbs with its most prominent peak at 2.00 eV, where its cross-section for each volume is 27 μm² per μm³ and ε is −4.4 + 5.2i for the polarisation that absorbs most. By 5 eV that cross-section has risen further, to 75. The sphere's plasmon needs ε₁ near −3.5 and a small ε₂.", "From 3.00 eV to 3.44 eV, ε₁ is negative for one polarisation and positive for another, and that is the widest of several such stretches. But to count as hyperbolic it has to be larger in size than ε₂ in both, and no such range is 0.05 eV wide. Within that stretch it comes nearest at 3.22 eV, where ε is 0.39 + 13i along a, −3.3 + 19i along b and 3.3 + 18i along c."]}, "run_times": {"this_property": ["r²SCAN single point with independent-particle optics (10 atoms, 245 k-points, 148 bands, k·p interpolation between the k-points): 1.8 min on 4 vCPUs (AMD EPYC)."]}}